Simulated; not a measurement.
{"material": "amorphous Hf₇₂La₁₇Ti₁₁ oxide", "family": "amorphous high-κ oxides", "design": {"base": "Hf", "second": "Ti", "second_percent": 11, "third": "La", "third_percent": 17, "fourth": null, "fourth_percent": 0, "nitrogen": 0}, "nominal_atomic_percent": {"Hf": 24.7, "La": 5.83, "O": 65.69, "Ti": 3.77}, "method": "One cell of this glass, which learned potentials quenched from the melt and DFT then relaxed. One cell's values scatter about the glass's. Springs kept the hot anions from pairing. So fast a quench leaves more disorder than a real glass has, and the composition may really crystallise or unmix. VASP then calculated the cells in r²SCAN+rVV10 at one k-point, without spin. A cell counts as relaxed if no force is over 0.15 eV/Å. A learned potential proposes how the ions follow a strain or a field, and directions in which it slides are pinned. That can leave one cell's modulus a fifth too high. The moduli are Voigt's averages, an upper bound. Neighbours are counted within 1.32 times the cation's usual distance to its three nearest anions, and their means are over the cations. The mean bond length averages each kind of bond's median. The formation energy is from the elements' crystals and molecules, whose runs had their own cutoff and k-meshes, with no correction. The electrons' responses are plain r²SCAN's. The spectrum is of independent electrons on a finer mesh, with the empty bands raised by HSE06's shift. Tauc's line is fitted where α is 30,000 to 200,000 per cm, and no gap is given where it ends well below the cells' lowest transitions. The index is at 633 nm, from ε∞ in a finite field, with that spectrum's dispersion.", "check_against_measurements": {"summary": "Against measurements on dense films and bulk glasses of oxides and oxynitrides, this method's mean error, and its root-mean-square error in a change, were: density 1% low and 5% (45 cases); Young's modulus 18% low and 21% (29 cases); index 1% high and 3% (34 cases); dielectric constant κ 3% low and 37% (76 cases); Tauc gap 13% low and 23% (31 cases, and 1 with no value). Over amorphous materials of all sorts, they were 1% high and 2% for 50 bond lengths, and 1% high and 13% for 53 coordination numbers. No formation energy or thermal conductivity was compared.", "properties": {"density": {"bar": "met", "least_change_taken_as_resolved": "12%"}, "Young's modulus": {"bar": "missed, with an error in a change of 21% (23% among films), against a bar of 11% and 64% for predicting no change", "least_change_taken_as_resolved": "26%"}, "refractive index": {"bar": "missed, with an error in a change of 4.1% among films, against a bar of 3.5% and 19% for predicting no change", "least_change_taken_as_resolved": "7%"}, "dielectric constant κ": {"bar": "missed, with an error in a change of 37% (45% among films), against a bar of 15% and 90% for predicting no change", "least_change_taken_as_resolved": "57%"}, "Tauc gap": {"bar": "missed, with an error in a change of 23%, against a bar of 9% and 39% for predicting no change", "least_change_taken_as_resolved": "26%"}, "mean bond length": {"bar": "missed, with an error in a change of 2.7% among films, against a bar of 2% and 22% for predicting no change", "least_change_taken_as_resolved": "4%"}, "mean coordination number": {"bar": "missed, with an error in a change of 13% (15% among films), against a bar of 10% and 69% for predicting no change", "least_change_taken_as_resolved": "17%"}}}, "atoms_in_the_cell": {"Hf": 25, "La": 6, "O": 65, "Ti": 3}, "density_g_per_cm3": 8.282, "youngs_modulus_gpa": 136.557, "mean_coordination": 6.412, "mean_bond_length_angstrom": 2.171, "formation_energy_ev_per_atom": -3.699, "static_dielectric_constant": 21.554, "refractive_index": 2.096, "tauc_gap_ev": 4.444, "bulk_modulus_gpa": 120.235, "shear_modulus_gpa": 52.093, "electronic_dielectric_constant": 4.256, "hse06_gap_between_levels_at_gamma_ev": 4.337, "failures": [], "structure_from_the_learned_potential": {"cubic_cell_side_angstrom": 10.97, "positions_angstrom": {"Hf": [[6.353, 5.0, 9.334], [9.544, 9.786, 2.882], [10.597, 0.005, 7.215], [3.64, 5.943, 4.438], [1.801, 4.504, 10.895], [9.01, 6.671, 6.137], [4.821, 8.152, 1.196], [1.652, 9.443, 0.589], [3.75, 9.672, 4.022], [6.632, 10.389, 6.274], [6.361, 10.789, 2.405], [5.086, 4.985, 1.764], [1.0, 6.662, 2.879], [1.045, 1.563, 9.436], [3.254, 3.935, 7.68], [8.683, 1.159, 4.836], [10.917, 1.911, 1.996], [6.913, 7.543, 3.951], [9.195, 10.314, 10.721], [9.434, 4.29, 3.656], [10.444, 6.868, 9.222], [7.756, 2.707, 0.997], [7.521, 8.048, 9.143], [0.852, 9.059, 5.047], [0.978, 5.698, 6.287]], "La": [[7.755, 1.594, 8.668], [4.843, 10.083, 9.399], [1.721, 1.983, 5.142], [3.572, 1.491, 1.438], [6.075, 3.477, 5.597], [8.45, 6.377, 1.117]], "O": [[9.327, 0.944, 2.864], [1.151, 6.944, 7.941], [0.583, 9.342, 6.942], [10.16, 4.746, 5.466], [7.643, 10.149, 9.511], [5.247, 5.564, 10.794], [2.492, 7.852, 4.487], [5.835, 0.517, 7.863], [10.064, 5.511, 7.63], [9.109, 7.819, 7.851], [6.319, 6.82, 2.0], [4.739, 4.402, 3.771], [8.077, 6.059, 9.766], [8.047, 10.072, 1.435], [6.225, 1.688, 1.727], [7.586, 10.43, 4.106], [3.001, 9.261, 2.07], [7.04, 3.284, 10.18], [0.064, 3.026, 3.644], [2.855, 5.56, 9.422], [2.207, 10.553, 4.906], [1.189, 3.839, 6.954], [8.067, 2.968, 4.221], [6.047, 8.156, 10.518], [4.938, 9.36, 5.679], [7.605, 8.201, 5.717], [3.673, 2.836, 6.102], [10.246, 1.866, 6.042], [5.258, 4.007, 7.953], [3.905, 6.584, 2.475], [9.242, 8.189, 10.509], [5.531, 8.923, 3.049], [6.724, 1.325, 5.556], [0.351, 8.607, 2.899], [10.282, 10.384, 4.759], [10.748, 7.242, 5.345], [4.563, 0.406, 3.386], [6.347, 6.551, 7.881], [8.578, 8.032, 2.974], [0.043, 5.305, 10.263], [0.917, 2.625, 0.326], [3.106, 5.644, 6.471], [10.321, 2.569, 8.682], [5.296, 6.795, 5.219], [1.671, 5.344, 4.287], [7.908, 5.803, 4.556], [2.521, 2.961, 9.332], [1.737, 1.302, 2.694], [2.255, 0.115, 10.59], [0.951, 8.125, 10.144], [1.375, 1.014, 7.542], [9.498, 3.468, 1.674], [1.674, 6.045, 1.21], [3.514, 3.809, 1.114], [5.147, 10.276, 0.807], [8.552, 0.007, 6.823], [8.812, 1.337, 10.895], [7.038, 4.423, 1.794], [8.166, 3.484, 7.209], [10.532, 10.914, 9.228], [3.346, 8.364, 10.65], [10.816, 10.444, 1.158], [10.197, 5.901, 2.656], [3.786, 8.066, 8.004], [6.244, 8.991, 7.796]], "Ti": [[5.23, 7.695, 6.903], [9.982, 3.548, 7.187], [2.532, 7.328, 9.18]]}}, "structure_relaxed_by_dft": {"cubic_cell_side_angstrom": 10.911, "positions_angstrom": {"Hf": [[6.613, 4.856, 9.081], [9.425, 9.718, 2.878], [10.508, 10.769, 7.196], [3.582, 5.879, 4.299], [1.802, 4.442, 10.847], [8.931, 6.628, 6.088], [4.84, 8.167, 1.179], [1.646, 9.373, 0.63], [3.783, 9.664, 4.006], [6.659, 10.345, 6.215], [6.382, 10.819, 2.378], [5.164, 4.953, 1.664], [0.84, 6.575, 2.897], [1.012, 1.546, 9.405], [3.23, 3.945, 7.644], [8.74, 1.282, 4.722], [10.759, 1.775, 1.961], [6.798, 7.443, 3.935], [9.127, 10.281, 10.69], [9.17, 4.244, 3.624], [10.417, 6.863, 9.162], [7.785, 2.672, 1.0], [7.523, 8.052, 9.038], [0.875, 9.026, 4.923], [0.96, 5.685, 6.218]], "La": [[7.772, 1.545, 8.482], [4.824, 10.061, 9.34], [1.61, 1.978, 5.187], [3.515, 1.512, 1.448], [5.981, 3.47, 5.564], [8.355, 6.434, 1.028]], "O": [[8.957, 0.897, 2.644], [1.216, 6.893, 7.9], [0.658, 9.214, 6.825], [10.01, 4.695, 5.411], [7.563, 10.155, 9.51], [5.563, 5.384, 10.648], [2.456, 7.783, 4.382], [5.758, 0.528, 7.825], [10.085, 5.567, 7.535], [9.119, 7.836, 7.75], [6.299, 6.794, 1.98], [4.737, 4.362, 3.674], [8.225, 6.072, 9.608], [7.955, 9.845, 1.413], [6.136, 1.735, 1.604], [7.507, 10.493, 4.174], [3.011, 9.316, 2.091], [7.127, 3.171, 10.098], [10.432, 2.541, 3.904], [2.908, 5.514, 9.414], [2.211, 10.522, 4.854], [1.126, 3.834, 6.933], [7.756, 2.904, 4.02], [6.071, 8.087, 10.461], [4.926, 9.289, 5.653], [7.502, 8.142, 5.67], [3.607, 2.819, 6.061], [9.889, 1.85, 6.367], [5.217, 4.038, 7.853], [3.936, 6.539, 2.359], [9.253, 8.205, 10.413], [5.555, 8.925, 3.034], [7.031, 1.455, 5.899], [0.323, 8.568, 2.78], [10.268, 10.459, 4.668], [10.68, 7.194, 5.21], [4.622, 0.467, 3.426], [6.438, 6.536, 7.766], [8.524, 7.975, 3.08], [0.096, 5.293, 10.177], [0.955, 2.559, 0.378], [3.062, 5.598, 6.368], [10.313, 2.715, 8.79], [5.199, 6.728, 5.168], [1.614, 5.222, 4.22], [7.756, 5.693, 4.568], [2.483, 2.937, 9.261], [1.678, 1.509, 2.782], [2.237, 0.106, 10.561], [0.974, 8.09, 10.1], [1.286, 1.001, 7.483], [9.564, 3.415, 1.699], [1.615, 5.929, 1.285], [3.559, 3.81, 1.033], [5.147, 10.266, 0.808], [8.524, 10.567, 6.924], [8.934, 1.356, 10.882], [7.188, 4.441, 1.836], [8.037, 3.811, 7.475], [10.473, 10.832, 9.19], [3.338, 8.317, 10.649], [10.763, 10.5, 1.225], [9.995, 5.825, 2.634], [3.826, 7.987, 7.996], [6.225, 8.97, 7.74]], "Ti": [[5.234, 7.65, 6.848], [9.909, 3.62, 7.296], [2.555, 7.267, 9.156]]}}, "run_times": ["melt and quench on the learned potential PET-MAD-S 1.6 (with VASP's single points, to correct its pressure), 6 runs (99 to 102 atoms): 8,502 to 9,696 s each on 4 vCPUs (AMD EPYC, Intel Xeon).", "r²SCAN+rVV10 relaxation in VASP, 6 runs (99 to 102 atoms): 518 to 4,001 s each on 16 vCPUs (AMD EPYC, Intel Xeon).", "r²SCAN response to a field in VASP, 4 runs (99 to 102 atoms): 2,519 to 3,732 s each on 16 vCPUs (AMD EPYC).", "r²SCAN+rVV10 force constants in VASP, 4 runs (99 to 102 atoms): 1,084 to 4,147 s each on 16 vCPUs (AMD EPYC).", "r²SCAN+rVV10 elastic constants in VASP, 6 runs (99 to 102 atoms): 1,278 to 4,815 s each on 16 vCPUs (AMD EPYC, Intel Xeon).", "HSE06 levels in VASP, 4 runs (99 to 102 atoms): 398 to 451 s each on 16 vCPUs (AMD EPYC, Intel Xeon).", "r²SCAN optical spectrum in VASP, 4 runs (99 to 102 atoms): 704 to 1,319 s each on 16 vCPUs (AMD EPYC, Intel Xeon)."]}